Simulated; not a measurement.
{"formula": "C36H34O4", "space_group": "P-1", "property": "refractive index and optical absorption", "method": {"name": "r²SCAN+rVV10 by independent particles, moved to HSE06's gap, without excitons, local fields, phonons or spin–orbit coupling", "program": "dft", "known_error": "In our tests on three crystals of molecules or rare-gas atoms the refractive index was 6 to 9% too high, partly because their relaxed cells are denser than the measured ones."}, "notes": ["Local fields, which are strong in a molecule or a molecular ion, would lower the index most along its bonds, and can halve the birefringence, though they hardly changed a carbonate's.", "The onsets rest on HSE06's gap, which is too narrow in such crystals, and leave out excitons, which lower a real edge and so take back much of that error, or reverse it. In our two tests, that gap lay 0.3 and 0.4 eV above the measured edge of absorption.", "Coordinates of k are in the reciprocal axes of the conventional cell."], "caution": "The crystal's structure or ground state is in some doubt; see the notes after the results.", "structure": {"cell": {"a": 4.843, "b": 11.444, "c": 12.152, "alpha": 105.68, "beta": 97.46, "gamma": 91.61}, "sites": [["C", "2i", -0.0056, 0.2893, 0.4527], ["C", "2i", 0.0243, 0.8652, 0.207], ["C", "2i", 0.0421, 0.816, 0.5113], ["C", "2i", 0.0389, 0.4843, 0.8428], ["C", "2i", 0.0586, 0.0384, 0.8356], ["C", "2i", 0.1002, 0.6439, 0.1922], ["C", "2i", 0.1039, 0.2621, 0.8267], ["C", "2i", 0.1715, 0.4216, 0.1676], ["C", "2i", 0.196, 0.6917, 0.6367], ["C", "2i", 0.2275, 0.3785, 0.5067], ["C", "2i", 0.259, 0.9009, 0.565], ["C", "2i", 0.2698, 0.9095, 0.2862], ["C", "2i", 0.285, 0.912, 0.9514], ["C", "2i", 0.2825, 0.0209, 0.9187], ["C", "2i", 0.3259, 0.0284, 0.2876], ["C", "2i", 0.418, 0.7751, 0.689], ["C", "2i", 0.4511, 0.8821, 0.655], ["C", "2i", 0.4958, 0.8914, 0.0304], ["H", "2i", 0.071, 0.3302, 0.1472], ["H", "2i", 0.1037, 0.1712, 0.5594], ["H", "2i", 0.1145, 0.8439, 0.9149], ["H", "2i", 0.1695, 0.6101, 0.6645], ["H", "2i", 0.1475, 0.5057, 0.9317], ["H", "2i", 0.2004, 0.487, 0.788], ["H", "2i", 0.195, 0.6657, 0.2827], ["H", "2i", 0.2724, 0.6464, 0.1422], ["H", "2i", 0.1928, 0.2875, 0.9181], ["H", "2i", 0.279, 0.2677, 0.7788], ["H", "2i", 0.2477, 0.4534, 0.4654], ["H", "2i", 0.2852, 0.4439, 0.2553], ["H", "2i", 0.3263, 0.4198, 0.1092], ["H", "2i", 0.2837, 0.9824, 0.537], ["H", "2i", 0.3947, 0.8582, 0.3343], ["H", "2i", 0.4352, 0.2399, 0.2419], ["H", "2i", 0.4823, 0.808, 0.0554], ["O", "2i", 0.1262, 0.0599, 0.2135], ["O", "2i", 0.3921, 0.3757, 0.5909]], "relaxed_in": "r²SCAN+rVV10", "starting_structure": "a measured one from the Crystallography Open Database"}, "values": {"refractive_index_at_long_wavelengths": 2.05, "electronic_permittivity": 4.38, "refractive_index_at_589_nm": 3.23, "refractive_index_at_589_nm_by_polarisation": {"at 38° from c": 1.77, "at 12° from b": 2.09, "at 39° from a": 5.83}, "birefringence_at_long_wavelengths": 1.044, "birefringence_at_589_nm": 4.062, "abbe_number": null, "onset_of_direct_absorption_at_1_per_μm_eV": 2.17, "onset_above_band_gap_eV": 0.12, "onset_of_direct_absorption_at_10_per_μm_eV": 2.17, "direct_absorption_at_589_nm_per_μm": 0, "efficiency_of_an_ideal_solar_cell_0.5_μm_thick_by_direct_absorption_percent": 17.8}, "ground_state": {"method": "r²SCAN+rVV10", "program": "dft", "energy_above_hull_meV_per_atom": 165, "magnetic_order": "none"}, "notes_on_the_results": {"notes": ["Every transition is moved up by 0.50 eV, which makes the least direct gap 2.17 eV, as in HSE06. The band gap in HSE06 is 2.05 eV, and without phonons nothing is absorbed between the two.", "The transition across r²SCAN+rVV10's least direct gap, at the zone-boundary point k = (0.5, 0.5, −0.5), is allowed: its Kane energy 2|p|²/m is 2.16 eV, as a mean over polarisations.", "Some polarisation reaches 1 per μm at 2.17 eV, and each has done so by 3.27 eV. But they don't all reach it at once until 3.76 eV.", "Up to 9 eV, the mean ε₂, smoothed by 0.1 eV, has 6 peaks, of which the lowest in energy and the most prominent are 14 at 2.3 eV, 3.1 at 3.4 eV, 1.4 at 4.9 eV and 2.4 at 5.9 eV.", "The mean index doesn't rise from 656 nm to 486, where it is 2.53 and 1.38, so it has no Abbe number.", "The mean indices, the absorption, its onsets and the efficiency are from n and k averaged over the three principal polarisations, whose permittivities are the eigenvalues of the complex tensor. The electronic permittivity is the mean of those eigenvalues in the static limit, and so needn't be the mean index squared.", "Sunlight (AM1.5G) offers 13.5 mA/cm² above the band gap of 2.05 eV, of which a film 500 nm thick on a mirror, with no reflection at its front, absorbs 11.1 by direct transitions. With only the radiative loss of a perfect absorber with that gap, a film's efficiency would be 17.8%.", "Part of the solar current comes from photon energies at which a polarisation has a negative ε₁, and a flat face would reflect over 90% of its light. Leaving those k out would lower the efficiency from 17.8 to 15.3%.", "The remaining notes are on the crystal's structure and ground state.", "Its volume ends 6% smaller than in the measured structure from which it began. The calculation leaves out thermal and zero-point expansion.", "In our tests on crystals of molecules, so narrow a gap in r²SCAN+rVV10 was typically 25 to 40% narrower than HSE06's, which may itself be too narrow."]}, "run_times": {"this_property": ["HSE06 single point with band energies (74 atoms, 20 k-points, bands at 9 k-points): 61 s on 32 vCPUs (Intel Xeon).", "r²SCAN+rVV10 single point with independent-particle optics (74 atoms, 36 k-points, 18-point k-mesh for the optics, 266 bands, k·p interpolation between the k-points): 1.9 min on 16 vCPUs (Intel Xeon).", "r²SCAN+rVV10 single point with independent-particle optics (74 atoms, 36 k-points, 1 k-point for the optics, 93 empty bands): 46 s on 16 vCPUs (Intel Xeon).", "Together these used 75 vCPU-minutes."]}}